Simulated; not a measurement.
{"formula": "LaMg2NbN4", "space_group": "Pmn2_1", "property": "point defect", "of": {"defect": "Zr on La's site"}, "method": {"name": "DD-RSH-CAM supercell at one k-point, with the atoms held where r²SCAN left them after a search in PBEsol, and corrected for its size", "program": "VASP 6.6.1, with our DFT code for the band gap and the permittivities, and pydefect 0.10.1 for the correction", "known_error": "Seventeen donors' levels were 0.19 eV from measured ones on average, but the six deeper than 0.1 eV were 0.4 off and the worst 1.7."}, "notes": ["Charges from +1 to −1 were calculated, in a supercell of 64 atoms whose images lie 10.9 Å apart. There, at one mean-value k-point, away from Γ, VASP relaxed eleven defect structures with PBEsol, and then, with r²SCAN, the best at each charge that the defect held. A relaxation stops, often at its first step in the second functional, once it is predicted to gain under 4 meV more in the first or 8 meV in the second, and that gain is counted. One that runs out of steps may have up to 50 meV left. The size correction (after Kumagai and Oba) uses a static permittivity of 11.6 to 15.5 by axis.", "Where Zr has a partly filled d or f shell, its levels are less sure, since its structures and spins come from semilocal functionals, and a hybrid too can misplace such a shell. Much of the conduction-band bottom lies on La, whose 4f levels r²SCAN misplaces, so the defect's levels are less sure than usual.", "Only the nearest neighbours are listed, so longer bonds may be left out.", "The remaining notes are on the crystal's structure and ground state.", "The gap in r²SCAN is typically 20 to 30% too narrow, by our tests."], "values": {"host_band_gap_eV": 3.96, "stable_charges": [1, 0], "further_charges_may_be_stable": true, "transition_levels": [{"charges": "+1/0", "above_valence_band_eV": 3.53, "below_conduction_band_eV": 0.43}]}, "structure": {"cell": {"a": 7.4, "b": 5.938, "c": 5.465}, "sites": [["La", "2a", 0, 0.1776, 0], ["Mg", "4b", 0.2493, 0.3316, 0.4846], ["Nb", "2a", 0, 0.8056, 0.4797], ["N", "2a", 0, 0.1352, 0.5322], ["N", "2a", 0, 0.786, 0.1245], ["N", "4b", 0.2162, 0.6608, 0.6055]], "relaxed_in": "r²SCAN", "starting_structure": "a calculated one from the Alexandria database"}, "ground_state": {"method": "r²SCAN", "program": "our DFT code", "energy_above_hull_meV_per_atom": 10, "magnetic_order": "none"}, "notes_on_the_results": {"notes": ["VASP then ran DD-RSH-CAM on three of the defect's structures and on the perfect cell, with the atoms held. Those are the states that were stable in r²SCAN or might become so, with any other spin that lay lowest in PBEsol but that neither of the two could hold, and the hybrid hasn't tested any other charge. The valence-band top is the perfect cell's highest level, moved by r²SCAN's step from its k-point to the true top, and the gap of 4.0 eV is DD-RSH-CAM's by our DFT code. DD-RSH-CAM's share of exact exchange falls from 100% at short range to 18% at long range, which is the inverse of the crystal's electronic permittivity, and is half way between at 0.4 Å. Where a band edge is made of d levels whose shell isn't full, DD-RSH-CAM's gap can be far too wide: by 1 to 3 eV in the monoxides from MnO to NiO (Liu et al., 2020, J. Phys.: Condens. Matter 32, 015502). In our tests it is 0.7 eV too wide in TiO₂, whose shell is empty, and in LiCoO₂, whose cobalt has no moment, it is 6.5 eV where HSE06 gives 4.2.", "As the Fermi level rises through the gap, the defect's charge goes from +1 to 0. (+1/0) lies 3.53 eV above the valence-band top and 0.43 eV below the conduction-band bottom. No negative state was found to be stable in the gap (but no starting structure put a second electron into the first one's distortion).", "Counting from the valence-band top, the study from r²SCAN's energies, in HSE06's gap of 3.5 eV, has (+1/0) at 2.91 eV. That puts (+1/0) 0.60 eV below HSE06's conduction-band bottom. That study's energy at a charge of 0 isn't plain r²SCAN's, whose self-interaction tends to spread a carrier. The trapped electron's energy is taken from its orbital, as calculated in the same structure without that carrier.", "At a charge of +1, it has 4 N at 2.11 to 2.15 Å, where La had 4 N at 2.38 to 2.57 Å. At a charge of 0, with one unpaired electron and 56% of the atoms' spin on one Nb, it has 5 N at 2.10 to 2.41 Å, where La had 4 N at 2.38 to 2.57 Å, and lies 0.3 Å off the site.", "With self-interaction taken out, the study in r²SCAN traps an electron 0.60 eV from the conduction-band bottom, at a charge of 0. Methods can differ by half an eV or more on such a carrier, even on one structure."]}, "run_times": {"this_property": ["Our DFT code, r²SCAN DFPT permittivity and Born charges with their ground state (16 atoms, 36 k-points, further k-points of its own for the field's response): 18 s on 16 vCPUs (AMD EPYC).", "Our DFT code, RPA@r²SCAN dielectric matrix at one q-point with its ground state (16 atoms, 2 k-points, 1,002 empty bands, 150 eV screening cutoff): 22 s on 16 vCPUs (Intel Xeon).", "Our DFT code, DD-RSH-CAM single point (16 atoms, 54 k-points): 82 s on 16 vCPUs (Intel Xeon).", "Our DFT code, DD-RSH-CAM's screened stand-in single point with band energies (16 atoms, 54 k-points, bands at 2 k-points): 2.3 min on 16 vCPUs (AMD EPYC).", "Our DFT code, r²SCAN single point (16 atoms, 36 k-points): 10 s on 4 vCPUs (AMD EPYC).", "Our DFT code, HSE06 single point with band energies (16 atoms, 54 k-points, bands at 2 k-points): 1.7 min on 16 vCPUs (Intel Xeon).", "Our DFT code, r²SCAN single point with band energies (16 atoms, 72 k-points, bands at 4 k-points): 28 s on 4 vCPUs (Intel Xeon).", "Our DFT code, r²SCAN DFPT Γ-point phonons, permittivity and Born charges with their ground state (16 atoms, 36 k-points, further k-points of its own for the field's response): 41 s on 16 vCPUs (Intel Xeon).", "pydefect, finite-size charge corrections, 19 runs: 2 to 4 s each on 4 vCPUs, summing to 51 s.", "Its runs, timed or not, include those on the perfect crystal, and the semilocal search for the defect's structures."]}}